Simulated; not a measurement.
{"formula": "ZnTiF6", "space_group": "Fm-3m", "property": "band gap under pressure", "method": {"name": "r²SCAN, from cells of slightly less and more volume with the shape and atoms relaxed, at 0 K", "program": "dft", "known_error": "In our tests of r²SCAN on nine mostly stiff crystals without moments, the gap's dE/d ln V was on average 1.0 eV from the measured one and its dE/dP 7 meV per GPa, though a soft crystal's error per GPa can be many times that."}, "notes": ["The remaining notes are on the crystal's structure and ground state.", "The gap of a halide in r²SCAN is typically 25 to 35% too narrow, by our tests."], "caution": "The crystal's structure or ground state is in some doubt; see the notes after the results.", "structure": {"cell": {"a": 7.756}, "sites": [["Zn", "4a", 0, 0, 0], ["Ti", "4b", 0.5, 0.5, 0.5], ["F", "24e", 0.2591, 0, 0]], "relaxed_in": "r²SCAN", "starting_structure": "a calculated one from the Open Quantum Materials Database"}, "values": {"gap_slope_with_pressure_meV_per_GPa": -32.2, "gap_slope_with_log_volume_eV": 3.09, "least_direct_gap_slope_with_log_volume_eV": 3.1, "hydrostatic_bulk_modulus_GPa": 96.0}, "ground_state": {"method": "r²SCAN", "program": "dft", "energy_above_hull_meV_per_atom": 8, "band_gap_eV": 4.74, "magnetic_order": "none"}, "notes_on_the_results": {"notes": ["With 2% less and more volume (steps of 0.02 in ln V), and the shape and atoms relaxed, the pressure changes by +2.02 and −1.82 GPa, which is a bulk modulus of 96.0 GPa.", "The r²SCAN gap changes by −63 meV when squeezed and by +61 meV when stretched, so dE/d ln V is 3.09 eV and dE/dP is −32.2 meV per GPa.", "The gap stays direct, so the least direct gap has nearly the same slope.", "The remaining notes are on the crystal's structure and ground state.", "The crystal lies 8 meV per atom above another structure of this formula, one from the Materials Project in space group R-3."]}, "run_times": {"this_property": ["r²SCAN relaxation in a fixed cell, 3 runs (8 atoms, 7×7×7 k-mesh): from 5 s (1 step) to 10 s (3 steps) on 4 vCPUs (AMD EPYC), summing to 23 s.", "r²SCAN single point with band energies, 3 runs (8 atoms): from 5 s (4×4×4 k-mesh, bands at 21 k-points) to 6 s (5×5×5 k-mesh, bands at 22 k-points) on 4 vCPUs (AMD EPYC), summing to 17 s.", "Together these used 2.7 vCPU-minutes."]}}